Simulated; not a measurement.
{"formula": "NaBS2", "space_group": "R-3c", "property": "elastic stiffness", "method": {"name": "r²SCAN, from the stresses under strains of about 1% with the atoms relaxed, at 0 K", "program": "dft", "known_error": "In our tests of r²SCAN on semiconductors and insulators without moments, the bulk modulus was typically 6% from the measured one (167 crystals), and the shear modulus 4%, mostly too high (57)."}, "notes": ["The constants are the independent ones, in Voigt's notation, with x along a and y in the plane of a and b.", "The first three moduli are a polycrystal's, as Hill's means of Reuss's and Voigt's bounds, and they give the sound speeds and the Debye temperature. The hydrostatic bulk modulus is a single crystal's, in the limit of zero pressure. The minimum conductivity is Cahill's estimate of what vibrations alone would carry in the same solid fully disordered, at high temperature, and isn't the crystal's.", "An elastically stable crystal can still have unstable vibrations.", "The remaining notes are on the crystal's structure and ground state.", "The gap in r²SCAN is typically 20 to 30% too narrow, by our tests."], "values": {"bulk_modulus_GPa": 21.8, "shear_modulus_GPa": 6.8, "young_modulus_GPa": 18.4, "poisson_ratio": 0.36, "elastically_stable": true, "elastic_constants_GPa": {"C11": 35.8, "C12": 23.6, "C13": 13.9, "C33": 27.7, "C44": 6.5, "C14": 1.1}, "density_g_per_cm3": 1.99, "hydrostatic_bulk_modulus_GPa": 21.2, "bulk_modulus_bounds_GPa": [21.2, 22.5], "shear_modulus_bounds_GPa": [6.6, 7.0], "universal_anisotropy_index": 0.41, "bulk_over_shear_modulus": 3.22, "young_moduli_along_x_y_z_GPa": [18.8, 18.8, 21.2], "linear_compressibilities_along_x_y_z_per_TPa": [11.0, 11.0, 25.1], "longitudinal_sound_speed_km_per_s": 3.94, "transverse_sound_speed_km_per_s": 1.85, "mean_sound_speed_km_per_s": 2.08, "debye_temperature_K": 226, "minimum_lattice_thermal_conductivity_W_per_m_K": 0.57}, "structure": {"cell": {"a": 15.09, "c": 7.475}, "sites": [["Na", "18e", 0.4624, 0, 0.25], ["B", "18e", 0.1182, 0, 0.25], ["S", "18e", 0.2354, 0, 0.25], ["S", "18e", 0.8764, 0, 0.25]], "relaxed_in": "r²SCAN", "starting_structure": "a measured one from the Crystallography Open Database"}, "ground_state": {"method": "r²SCAN", "program": "dft", "energy_above_hull_meV_per_atom": 3, "magnetic_order": "none"}, "run_times": {"this_property": ["r²SCAN relaxation in a fixed cell for the elastic constants, 5 runs (24 atoms, 54 k-points): from 10 s (2 steps) to 24 s (5 steps) on 16 vCPUs (AMD EPYC), summing to 94 s."]}}